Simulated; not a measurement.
{"material": "amorphous MgO on InAlAs₂", "family": "amorphous insulators on silicon, germanium and other cubic channels", "design": {"channel": "InAlAs2", "host": "Mg", "guest": null, "share": 0.4, "nitrogen": 0}, "what": "one periodic stack of amorphous MgO and InAlAs₂(001), with two interfaces", "formula": "Al24In24Mg91As40O103", "method": "A stack is periodic, with two abrupt interfaces on InAlAs₂(001), and has no native oxide, interlayer, hydrogen or fixed charge. Both of the channel's faces end in Al and In. The insulator has just enough extra anions to take the electrons of the faces' cut bonds. The channel is an unstrained, ordered cell of eight atoms, and not a random alloy. The insulator was melted and quenched between the faces by the learned potential PET-MAD, with every mass set to 25 u, under restraints that keep the channel whole, its back bonds free of anions, the anions apart and the film unpolarised. Then r²SCAN relaxed it for up to about eight steps at one k-point, with the channel's inner planes held, and lined up the two sides by the potentials at their atoms. The insulator's edges are medians over 6 cells of the glass alone, which PET-MAD quenched and r²SCAN relaxed. They are from PBE0 with 1/ε∞ of exact exchange, in one snapshot of PET-MAD's zero-point and 300 K vibrations. The channel's edges are HSE06's at r²SCAN's lattice, with the valence edge raised as spin–orbit coupling raises r²SCAN's. The code is our DFT code, but for the channel's lattice and spin–orbit shift and the glass's ε∞, which are VASP's.", "check_against_measurements": {"summary": "This method failed its check, against internal photoemission from one group on 12 channels and photoemission from seven groups on silicon. Between channels, a change in the insulator's conduction edge over the channel's valence edge was 0.68 eV off (root mean square), where 0.5 was allowed and predicting no change gives 0.70. A change of insulator was 0.69 eV off for electrons, against 0.64, and 0.87 for holes, against 0.92. Without silica, both were about twice as far off as predicting no change. Against internal photoemission, the conduction edges of insulators other than silica lay 0.5 eV too low on silicon, on average, and 0.5 eV too high on germanium. Barriers for holes were 0.7 eV too high on average, and Al₂O₃'s and HfO₂'s on silicon 0.9 to 2.3 eV too high. Nine of the alloy channels weren't compared, SiGe among them. The channel's gap, which the barrier for electrons subtracts, is unchecked, as are the density, the permittivity and the bonds.", "properties": {}}, "caveats": ["The potential feels no long-range field, and it sets where the ions near the interface end up, and so the interface's dipole. Melting eight pairs again in r²SCAN moved their mean barriers by up to 0.7 eV, and the standard errors leave that out.", "A stack has a gap if r²SCAN gives it over 0.3 eV at its one k-point. The others are averaged in, and the mean is unsound if they are the majority.", "By our own rule, a cell is partly crystallised if its cations' strongest Bragg peak is over half a perfect crystal's. Glassy ones have 0.15 to 0.4 of it, and some lie between.", "The hybrid's gaps of these glasses can miss those of real films by about 2 eV either way. Silica's is 9.9 eV against a measured 8.9 (Afanas'ev and Stesmans, 2000)."], "this_stack": {"electron_barrier_ev": 1.501, "hole_barrier_ev": 2.798, "r2scan_gap_at_one_k_point_ev": 1.845}, "mean_of_all_stacks": {"electron_barrier_ev": 1.332, "hole_barrier_ev": 2.968, "percent_with_a_gap": 100.0}, "partly_crystallised": false, "strongest_bragg_peak_of_the_cations": 0.179, "mean_atom_of_the_channel_faces": {"bonds_to_insulator_anions": 2.0, "bonds_to_insulator_cations": 0.438, "bonds_along_the_face": 0.0, "share_with_under_four_bonds": 0.0}, "largest_force_left_ev_angstrom": 0.176, "quench_ps": 14.1, "structure_from_learned_potential": {"lattice_angstrom": [[11.771, 0.0, 0.0], [0.0, 11.771, 0.0], [0.0, 0.0, 34.389]], "sites_fractional": [["Al", 0.0233, 0.0255, 0.4252], ["In", 0.2427, 0.224, 0.4281], ["Al", 0.0334, 0.5207, 0.4277], ["In", 0.2292, 0.7483, 0.438], ["Al", 0.5327, 0.0228, 0.4346], ["In", 0.739, 0.2602, 0.4162], ["Al", 0.5257, 0.5092, 0.4282], ["In", 0.7359, 0.7239, 0.4287], ["As", 0.1231, 0.3716, 0.387], ["As", 0.3955, 0.1183, 0.3862], ["As", 0.1183, 0.8753, 0.3866], ["As", 0.3882, 0.637, 0.3932], ["As", 0.6071, 0.3867, 0.3771], ["As", 0.8905, 0.1341, 0.3831], ["As", 0.6194, 0.8764, 0.3899], ["As", 0.8958, 0.6286, 0.3858], ["Al", 0.0057, 0.2569, 0.3415], ["In", 0.254, 0.9997, 0.3431], ["Al", 0.0036, 0.7538, 0.3423], ["In", 0.2578, 0.5061, 0.3456], ["Al", 0.4954, 0.2462, 0.3408], ["In", 0.7519, 0.9995, 0.3433], ["Al", 0.4999, 0.7535, 0.3451], ["In", 0.7596, 0.5086, 0.3409], ["As", 0.1142, 0.125, 0.2995], ["As", 0.3858, 0.375, 0.2995], ["As", 0.1142, 0.625, 0.2995], ["As", 0.3858, 0.875, 0.2995], ["As", 0.6142, 0.125, 0.2995], ["As", 0.8858, 0.375, 0.2995], ["As", 0.6142, 0.625, 0.2995], ["As", 0.8858, 0.875, 0.2995], ["Al", 0.0, 0.0, 0.2567], ["In", 0.25, 0.25, 0.2567], ["Al", 0.0, 0.5, 0.2567], ["In", 0.25, 0.75, 0.2567], ["Al", 0.5, 0.0, 0.2567], ["In", 0.75, 0.25, 0.2567], ["Al", 0.5, 0.5, 0.2567], ["In", 0.75, 0.75, 0.2567], ["As", 0.1142, 0.375, 0.2139], ["As", 0.3858, 0.125, 0.2139], ["As", 0.1142, 0.875, 0.2139], ["As", 0.3858, 0.625, 0.2139], ["As", 0.6142, 0.375, 0.2139], ["As", 0.8858, 0.125, 0.2139], ["As", 0.6142, 0.875, 0.2139], ["As", 0.8858, 0.625, 0.2139], ["Al", 0.0, 0.25, 0.1711], ["In", 0.25, 0.0, 0.1711], ["Al", 0.0, 0.75, 0.1711], ["In", 0.25, 0.5, 0.1711], ["Al", 0.5, 0.25, 0.1711], ["In", 0.75, 0.0, 0.1711], ["Al", 0.5, 0.75, 0.1711], ["In", 0.75, 0.5, 0.1711], ["As", 0.1142, 0.125, 0.1284], ["As", 0.3858, 0.375, 0.1284], ["As", 0.1142, 0.625, 0.1284], ["As", 0.3858, 0.875, 0.1284], ["As", 0.6142, 0.125, 0.1284], ["As", 0.8858, 0.375, 0.1284], ["As", 0.6142, 0.625, 0.1284], ["As", 0.8858, 0.875, 0.1284], ["Al", 0.0029, 0.0035, 0.0844], ["In", 0.2577, 0.2422, 0.0861], ["Al", 0.0002, 0.4993, 0.0868], ["In", 0.2448, 0.7588, 0.0838], ["Al", 0.4977, 0.0025, 0.0852], ["In", 0.7542, 0.2512, 0.085], ["Al", 0.5059, 0.496, 0.0859], ["In", 0.7495, 0.7489, 0.0845], ["As", 0.125, 0.3782, 0.0466], ["As", 0.3913, 0.1263, 0.0392], ["As", 0.1151, 0.8889, 0.0375], ["As", 0.394, 0.6304, 0.0461], ["As", 0.6207, 0.3729, 0.0412], ["As", 0.9067, 0.1456, 0.04], ["As", 0.6069, 0.8776, 0.0414], ["As", 0.8844, 0.6142, 0.0433], ["Al", 0.0449, 0.2724, 0.9925], ["In", 0.2382, 0.0383, 0.9921], ["Al", 0.9977, 0.7415, 0.0025], ["In", 0.2838, 0.4784, 0.0079], ["Al", 0.4978, 0.2631, 0.9951], ["In", 0.7624, 0.0078, 0.0125], ["Al", 0.5052, 0.7261, 0.9955], ["In", 0.7268, 0.5194, 0.9971], ["O", 0.1007, 0.6778, 0.9738], ["O", 0.4149, 0.7513, 0.9557], ["Mg", 0.691, 0.6785, 0.7147], ["Mg", 0.7289, 0.6427, 0.8182], ["O", 0.8253, 0.182, 0.9177], ["O", 0.1225, 0.1115, 0.4486], ["O", 0.4361, 0.1588, 0.8583], ["O", 0.4481, 0.369, 0.7511], ["Mg", 0.0912, 0.8127, 0.5326], ["Mg", 0.3429, 0.0315, 0.6766], ["Mg", 0.6613, 0.8753, 0.876], ["O", 0.6847, 0.7426, 0.9101], ["O", 0.1333, 0.1719, 0.9726], ["Mg", 0.1902, 0.4222, 0.716], ["Mg", 0.3411, 0.2995, 0.8638], ["O", 0.9656, 0.8987, 0.7925], ["Mg", 0.8676, 0.081, 0.5447], ["Mg", 0.3654, 0.9103, 0.5108], ["Mg", 0.0682, 0.421, 0.6355], ["Mg", 0.607, 0.7915, 0.788], ["Mg", 0.0677, 0.2565, 0.5593], ["Mg", 0.2998, 0.7031, 0.5487], ["O", 0.6618, 0.6941, 0.577], ["O", 0.6736, 0.3822, 0.7893], ["Mg", 0.7961, 0.3929, 0.831], ["O", 0.1973, 0.2279, 0.8558], ["O", 0.5503, 0.1822, 0.9561], ["Mg", 0.4249, 0.45, 0.5188], ["Mg", 0.8443, 0.5215, 0.6482], ["Mg", 0.7671, 0.1786, 0.8636], ["Mg", 0.5589, 0.2907, 0.8242], ["Mg", 0.9551, 0.5355, 0.8583], ["Mg", 0.2849, 0.1058, 0.8288], ["Mg", 0.8485, 0.7803, 0.6675], ["Mg", 0.5904, 0.0023, 0.7549], ["Mg", 0.0812, 0.9155, 0.6794], ["O", 0.4228, 0.4047, 0.8298], ["O", 0.2331, 0.8105, 0.4968], ["O", 0.3344, 0.2331, 0.4781], ["Mg", 0.1157, 0.9502, 0.8812], ["O", 0.4377, 0.7944, 0.5444], ["O", 0.845, 0.3525, 0.6497], ["Mg", 0.8909, 0.6197, 0.498], ["O", 0.9443, 0.2096, 0.5223], ["O", 0.0381, 0.455, 0.6931], ["Mg", 0.0699, 0.5239, 0.9481], ["Mg", 0.2059, 0.72, 0.854], ["Mg", 0.94, 0.3113, 0.6959], ["Mg", 0.386, 0.4395, 0.9324], ["Mg", 0.4567, 0.1977, 0.7509], ["Mg", 0.9007, 0.3609, 0.5014], ["Mg", 0.6926, 0.0697, 0.6126], ["Mg", 0.6639, 0.4615, 0.49], ["O", 0.69, 0.0281, 0.6679], ["Mg", 0.968, 0.9576, 0.5993], ["Mg", 0.7021, 0.5356, 0.5697], ["Mg", 0.505, 0.7136, 0.9062], ["O", 0.6133, 0.5322, 0.7231], ["Mg", 0.459, 0.9074, 0.5903], ["Mg", 0.7433, 0.1992, 0.7724], ["Mg", 0.6472, 0.4495, 0.896], ["O", 0.6087, 0.213, 0.6186], ["O", 0.1905, 0.0252, 0.7033], ["O", 0.1656, 0.1301, 0.5443], ["O", 0.6744, 0.0448, 0.8744], ["O", 0.6312, 0.3003, 0.6972], ["Mg", 0.2859, 0.7781, 0.6349], ["Mg", 0.089, 0.787, 0.7846], ["Mg", 0.8393, 0.043, 0.6971], ["Mg", 0.9737, 0.5257, 0.5627], ["Mg", 0.1855, 0.1537, 0.7412], ["Mg", 0.9388, 0.0659, 0.784], ["O", 0.059, 0.2632, 0.6158], ["O", 0.9566, 0.8859, 0.8886], ["O", 0.6383, 0.8459, 0.7335], ["Mg", 0.4259, 0.1518, 0.9179], ["O", 0.4359, 0.3975, 0.6543], ["Mg", 0.3836, 0.8369, 0.8267], ["O", 0.6411, 0.5829, 0.449], ["Mg", 0.4497, 0.5641, 0.8478], ["O", 0.9545, 0.9788, 0.4653], ["O", 0.5641, 0.1923, 0.5249], ["O", 0.9001, 0.7878, 0.9682], ["O", 0.5007, 0.4143, 0.4672], ["O", 0.5847, 0.1517, 0.7886], ["O", 0.9576, 0.1508, 0.6802], ["Mg", 0.8777, 0.3432, 0.9216], ["Mg", 0.5497, 0.4904, 0.7755], ["Mg", 0.189, 0.182, 0.9161], ["Mg", 0.0147, 0.7606, 0.9234], ["O", 0.0242, 0.6567, 0.5303], ["Mg", 0.0312, 0.223, 0.8544], ["Mg", 0.2293, 0.0521, 0.5918], ["O", 0.8485, 0.6281, 0.6921], ["Mg", 0.5847, 0.1576, 0.6752], ["O", 0.2603, 0.9469, 0.8497], ["Mg", 0.3026, 0.3007, 0.6481], ["Mg", 0.1333, 0.5422, 0.5042], ["Mg", 0.539, 0.0403, 0.8388], ["O", 0.2971, 0.1412, 0.6346], ["Mg", 0.7046, 0.1738, 0.4942], ["O", 0.4098, 0.9022, 0.646], ["Mg", 0.9081, 0.0324, 0.917], ["O", 0.5033, 0.5293, 0.9018], ["O", 0.9676, 0.6037, 0.9103], ["O", 0.7433, 0.026, 0.5139], ["Mg", 0.829, 0.8651, 0.7537], ["O", 0.0498, 0.0985, 0.8942], ["O", 0.3785, 0.0253, 0.5554], ["Mg", 0.7993, 0.6173, 0.9109], ["O", 0.0694, 0.6576, 0.7478], ["O", 0.5593, 0.6312, 0.8076], ["Mg", 0.1261, 0.1435, 0.6601], ["Mg", 0.85, 0.9032, 0.4973], ["O", 0.937, 0.4758, 0.7947], ["O", 0.312, 0.1863, 0.7788], ["O", 0.2906, 0.5477, 0.5294], ["Mg", 0.7157, 0.398, 0.733], ["O", 0.4837, 0.0748, 0.7114], ["O", 0.8264, 0.4947, 0.5339], ["Mg", 0.0575, 0.0791, 0.502], ["Mg", 0.9604, 0.3104, 0.7811], ["O", 0.7896, 0.0421, 0.7539], ["O", 0.6845, 0.5086, 0.6252], ["Mg", 0.6791, 0.1073, 0.9299], ["O", 0.2473, 0.5254, 0.9486], ["Mg", 0.5774, 0.0177, 0.5296], ["O", 0.1822, 0.802, 0.9076], ["O", 0.3, 0.0398, 0.9331], ["Mg", 0.3201, 0.3561, 0.7859], ["Mg", 0.5573, 0.6881, 0.5358], ["O", 0.6746, 0.3157, 0.8652], ["Mg", 0.4943, 0.2476, 0.4734], ["O", 0.896, 0.8137, 0.6142], ["Mg", 0.0826, 0.5506, 0.793], ["O", 0.9633, 0.4847, 0.4702], ["O", 0.0519, 0.6704, 0.8331], ["O", 0.2048, 0.2689, 0.6973], ["O", 0.6197, 0.9494, 0.5832], ["O", 0.9773, 0.9444, 0.5407], ["Mg", 0.2525, 0.6959, 0.9478], ["O", 0.366, 0.697, 0.8658], ["O", 0.7366, 0.8106, 0.8295], ["O", 0.4203, 0.3848, 0.9851], ["O", 0.1436, 0.598, 0.4493], ["O", 0.2116, 0.4721, 0.7725], ["Mg", 0.5085, 0.4141, 0.7018], ["O", 0.4893, 0.9715, 0.4794], ["O", 0.786, 0.6921, 0.7659], ["O", 0.6727, 0.7651, 0.6567], ["O", 0.8517, 0.0828, 0.5993], ["O", 0.802, 0.7513, 0.4838], ["O", 0.2528, 0.7467, 0.7949], ["O", 0.9453, 0.3665, 0.8683], ["Mg", 0.5066, 0.247, 0.5761], ["O", 0.5075, 0.92, 0.799], ["O", 0.0891, 0.4173, 0.544], ["Mg", 0.2549, 0.6313, 0.7526], ["Mg", 0.6741, 0.3515, 0.6435], ["O", 0.7559, 0.975, 0.9532], ["O", 0.9832, 0.5607, 0.6169], ["O", 0.7781, 0.5432, 0.8594], ["O", 0.8616, 0.2012, 0.8173], ["O", 0.3312, 0.2889, 0.9184], ["O", 0.5718, 0.5209, 0.5335], ["Mg", 0.246, 0.431, 0.5688], ["O", 0.7582, 0.4708, 0.939], ["Mg", 0.8997, 0.8313, 0.8392], ["O", 0.0587, 0.1788, 0.7779], ["Mg", 0.727, 0.8227, 0.6005], ["O", 0.2616, 0.5706, 0.6999], ["Mg", 0.9075, 0.5966, 0.7452], ["O", 0.8471, 0.3051, 0.7411], ["Mg", 0.3414, 0.5333, 0.6496], ["Mg", 0.3383, 0.8995, 0.9024], ["Mg", 0.0967, 0.6216, 0.6912], ["O", 0.7539, 0.3222, 0.475], ["O", 0.1848, 0.7755, 0.5816], ["Mg", 0.3183, 0.1774, 0.5299], ["O", 0.4922, 0.8821, 0.8806], ["O", 0.9983, 0.3736, 0.96], ["Mg", 0.9099, 0.2092, 0.6292], ["O", 0.1285, 0.7583, 0.6612], ["O", 0.6409, 0.6755, 0.9851], ["Mg", 0.0462, 0.7209, 0.6118], ["O", 0.103, 0.9968, 0.627], ["O", 0.4082, 0.6627, 0.6241], ["Mg", 0.5785, 0.6467, 0.627], ["O", 0.3724, 0.3241, 0.5558], ["O", 0.2264, 0.4409, 0.6239], ["O", 0.6128, 0.148, 0.4451], ["Mg", 0.5833, 0.8955, 0.6782], ["Mg", 0.7378, 0.8044, 0.9592], ["O", 0.9164, 0.892, 0.7019]]}, "structure_after_r2scan": {"lattice_angstrom": [[11.771, 0.0, 0.0], [0.0, 11.771, 0.0], [0.0, 0.0, 34.389]], "sites_fractional": [["Al", 0.0121, 0.0173, 0.4243], ["In", 0.2334, 0.2127, 0.4279], ["Al", 0.0252, 0.5138, 0.428], ["In", 0.2146, 0.7438, 0.4378], ["Al", 0.5234, 0.0108, 0.4354], ["In", 0.727, 0.2508, 0.4167], ["Al", 0.5153, 0.5004, 0.4285], ["In", 0.7272, 0.7133, 0.4288], ["As", 0.1191, 0.3667, 0.3874], ["As", 0.3911, 0.113, 0.3859], ["As", 0.1113, 0.8709, 0.3851], ["As", 0.3808, 0.6344, 0.3938], ["As", 0.6016, 0.382, 0.3771], ["As", 0.8835, 0.1323, 0.3829], ["As", 0.6147, 0.8693, 0.3901], ["As", 0.8918, 0.6264, 0.3858], ["Al", 0.002, 0.2541, 0.3417], ["In", 0.25, 0.9956, 0.3431], ["Al", 0.999, 0.7504, 0.3418], ["In", 0.254, 0.5025, 0.3462], ["Al", 0.4914, 0.242, 0.341], ["In", 0.7474, 0.995, 0.3438], ["Al", 0.4959, 0.7492, 0.3454], ["In", 0.7562, 0.5044, 0.3416], ["As", 0.1142, 0.125, 0.2995], ["As", 0.3858, 0.375, 0.2995], ["As", 0.1142, 0.625, 0.2995], ["As", 0.3858, 0.875, 0.2995], ["As", 0.6142, 0.125, 0.2995], ["As", 0.8858, 0.375, 0.2995], ["As", 0.6142, 0.625, 0.2995], ["As", 0.8858, 0.875, 0.2995], ["Al", 0.0, 0.0, 0.2567], ["In", 0.25, 0.25, 0.2567], ["Al", 0.0, 0.5, 0.2567], ["In", 0.25, 0.75, 0.2567], ["Al", 0.5, 0.0, 0.2567], ["In", 0.75, 0.25, 0.2567], ["Al", 0.5, 0.5, 0.2567], ["In", 0.75, 0.75, 0.2567], ["As", 0.1142, 0.375, 0.2139], ["As", 0.3858, 0.125, 0.2139], ["As", 0.1142, 0.875, 0.2139], ["As", 0.3858, 0.625, 0.2139], ["As", 0.6142, 0.375, 0.2139], ["As", 0.8858, 0.125, 0.2139], ["As", 0.6142, 0.875, 0.2139], ["As", 0.8858, 0.625, 0.2139], ["Al", 0.0, 0.25, 0.1711], ["In", 0.25, 0.0, 0.1711], ["Al", 0.0, 0.75, 0.1711], ["In", 0.25, 0.5, 0.1711], ["Al", 0.5, 0.25, 0.1711], ["In", 0.75, 0.0, 0.1711], ["Al", 0.5, 0.75, 0.1711], ["In", 0.75, 0.5, 0.1711], ["As", 0.1142, 0.125, 0.1284], ["As", 0.3858, 0.375, 0.1284], ["As", 0.1142, 0.625, 0.1284], ["As", 0.3858, 0.875, 0.1284], ["As", 0.6142, 0.125, 0.1284], ["As", 0.8858, 0.375, 0.1284], ["As", 0.6142, 0.625, 0.1284], ["As", 0.8858, 0.875, 0.1284], ["Al", 0.0009, 0.0057, 0.0847], ["In", 0.2559, 0.2439, 0.0856], ["Al", 0.9964, 0.5012, 0.0868], ["In", 0.2434, 0.7599, 0.0852], ["Al", 0.4984, 0.0026, 0.0838], ["In", 0.7519, 0.2491, 0.0842], ["Al", 0.5028, 0.4968, 0.0862], ["In", 0.7444, 0.7506, 0.0843], ["As", 0.1118, 0.3729, 0.0471], ["As", 0.3889, 0.1289, 0.0374], ["As", 0.1159, 0.8907, 0.0391], ["As", 0.3867, 0.6285, 0.0474], ["As", 0.6116, 0.3701, 0.0412], ["As", 0.8976, 0.137, 0.0391], ["As", 0.6029, 0.8738, 0.04], ["As", 0.8772, 0.6129, 0.0427], ["Al", 0.0236, 0.2668, 0.9938], ["In", 0.2271, 0.0452, 0.9927], ["Al", 0.9829, 0.7574, 0.0062], ["In", 0.2649, 0.4834, 0.0104], ["Al", 0.4824, 0.275, 0.9935], ["In", 0.7815, 0.9742, 0.0084], ["Al", 0.4936, 0.7195, 0.9955], ["In", 0.717, 0.5155, 0.9975], ["O", 0.0681, 0.6923, 0.9717], ["O", 0.3943, 0.7395, 0.9578], ["Mg", 0.6718, 0.666, 0.7145], ["Mg", 0.7038, 0.6425, 0.8156], ["O", 0.8003, 0.1758, 0.9169], ["O", 0.1107, 0.1031, 0.448], ["O", 0.4045, 0.159, 0.8569], ["O", 0.4297, 0.3589, 0.7495], ["Mg", 0.0892, 0.7968, 0.5334], ["Mg", 0.3238, 0.0206, 0.6765], ["Mg", 0.62, 0.8719, 0.8757], ["O", 0.65, 0.7376, 0.9089], ["O", 0.1144, 0.1701, 0.9727], ["Mg", 0.1636, 0.4127, 0.7149], ["Mg", 0.3062, 0.2989, 0.8623], ["O", 0.9387, 0.8826, 0.7968], ["Mg", 0.8553, 0.0652, 0.5445], ["Mg", 0.3511, 0.8919, 0.5113], ["Mg", 0.047, 0.4045, 0.6354], ["Mg", 0.5658, 0.7817, 0.7873], ["Mg", 0.0497, 0.2425, 0.5573], ["Mg", 0.3087, 0.6697, 0.5666], ["O", 0.644, 0.6815, 0.5768], ["O", 0.6504, 0.3653, 0.79], ["Mg", 0.7677, 0.3952, 0.8324], ["O", 0.1615, 0.226, 0.8553], ["O", 0.5332, 0.2161, 0.9487], ["Mg", 0.4136, 0.4374, 0.5196], ["Mg", 0.8281, 0.5068, 0.6487], ["Mg", 0.7378, 0.1705, 0.8635], ["Mg", 0.5314, 0.2809, 0.8248], ["Mg", 0.9322, 0.5319, 0.8652], ["Mg", 0.2466, 0.1065, 0.8265], ["Mg", 0.8317, 0.7685, 0.6676], ["Mg", 0.56, 0.9896, 0.7545], ["Mg", 0.0572, 0.908, 0.6802], ["O", 0.3974, 0.396, 0.8281], ["O", 0.2104, 0.82, 0.4925], ["O", 0.3276, 0.2152, 0.4771], ["Mg", 0.0807, 0.9393, 0.8771], ["O", 0.4224, 0.777, 0.5453], ["O", 0.8285, 0.3363, 0.6484], ["Mg", 0.8808, 0.6074, 0.4977], ["O", 0.9251, 0.1962, 0.5212], ["O", 0.0113, 0.44, 0.6924], ["Mg", 0.0331, 0.5265, 0.9544], ["Mg", 0.1872, 0.6926, 0.8548], ["Mg", 0.917, 0.2929, 0.6959], ["Mg", 0.3457, 0.4402, 0.9328], ["Mg", 0.4342, 0.1884, 0.7503], ["Mg", 0.8888, 0.3503, 0.5002], ["Mg", 0.6762, 0.0553, 0.6127], ["Mg", 0.6543, 0.4521, 0.49], ["O", 0.6693, 0.0146, 0.6682], ["Mg", 0.9531, 0.9426, 0.5989], ["Mg", 0.6891, 0.524, 0.5696], ["Mg", 0.4703, 0.7091, 0.906], ["O", 0.6001, 0.5177, 0.7235], ["Mg", 0.4413, 0.8951, 0.5904], ["Mg", 0.7184, 0.1795, 0.7747], ["Mg", 0.5901, 0.3839, 0.9122], ["O", 0.5917, 0.1984, 0.6181], ["O", 0.172, 0.0135, 0.7025], ["O", 0.1505, 0.1185, 0.5431], ["O", 0.6367, 0.0414, 0.8745], ["O", 0.6107, 0.2886, 0.6954], ["Mg", 0.2577, 0.7739, 0.6377], ["Mg", 0.0561, 0.7637, 0.7893], ["Mg", 0.8168, 0.0328, 0.6983], ["Mg", 0.9616, 0.5116, 0.562], ["Mg", 0.1633, 0.1433, 0.7393], ["Mg", 0.9169, 0.049, 0.7843], ["O", 0.0412, 0.2481, 0.6137], ["O", 0.9227, 0.8756, 0.8899], ["O", 0.6061, 0.8321, 0.7334], ["Mg", 0.4005, 0.1593, 0.9157], ["O", 0.4123, 0.3943, 0.6544], ["Mg", 0.3455, 0.8335, 0.8255], ["O", 0.6299, 0.5747, 0.4493], ["Mg", 0.4374, 0.5472, 0.8491], ["O", 0.9431, 0.9657, 0.4634], ["O", 0.5558, 0.1779, 0.5249], ["O", 0.8733, 0.827, 0.9813], ["O", 0.4885, 0.4042, 0.4668], ["O", 0.558, 0.1386, 0.789], ["O", 0.9397, 0.1334, 0.679], ["Mg", 0.8505, 0.3366, 0.9233], ["Mg", 0.5298, 0.4777, 0.7749], ["Mg", 0.1617, 0.1752, 0.9158], ["Mg", 0.9899, 0.7536, 0.9226], ["O", 0.0135, 0.6441, 0.5305], ["Mg", 0.9948, 0.2158, 0.8574], ["Mg", 0.213, 0.043, 0.5913], ["O", 0.8351, 0.617, 0.6917], ["Mg", 0.5646, 0.1448, 0.6746], ["O", 0.2282, 0.9506, 0.8485], ["Mg", 0.2841, 0.2908, 0.6484], ["Mg", 0.1302, 0.5382, 0.5064], ["Mg", 0.5031, 0.036, 0.8369], ["O", 0.2811, 0.131, 0.6343], ["Mg", 0.698, 0.1604, 0.4946], ["O", 0.3911, 0.8885, 0.6467], ["Mg", 0.8793, 0.0251, 0.9181], ["O", 0.4781, 0.5065, 0.9041], ["O", 0.9195, 0.6019, 0.9176], ["O", 0.7324, 0.0092, 0.5132], ["Mg", 0.8024, 0.8524, 0.754], ["O", 0.0232, 0.0863, 0.8955], ["O", 0.3622, 0.0114, 0.5554], ["Mg", 0.7432, 0.5944, 0.9076], ["O", 0.0416, 0.641, 0.7506], ["O", 0.5363, 0.6188, 0.8064], ["Mg", 0.1089, 0.1313, 0.6589], ["Mg", 0.8425, 0.889, 0.4968], ["O", 0.906, 0.4523, 0.7887], ["O", 0.2876, 0.1806, 0.7773], ["O", 0.2819, 0.5348, 0.5335], ["Mg", 0.695, 0.3766, 0.734], ["O", 0.4614, 0.0663, 0.7111], ["O", 0.8132, 0.483, 0.5332], ["Mg", 0.0473, 0.0595, 0.5011], ["Mg", 0.9315, 0.2882, 0.78], ["O", 0.7655, 0.0245, 0.7555], ["O", 0.6677, 0.4953, 0.6249], ["Mg", 0.6531, 0.1049, 0.93], ["O", 0.2124, 0.5289, 0.952], ["Mg", 0.5671, 0.0026, 0.529], ["O", 0.1572, 0.7961, 0.9048], ["O", 0.2836, 0.0446, 0.9336], ["Mg", 0.3003, 0.3495, 0.783], ["Mg", 0.5471, 0.678, 0.5333], ["O", 0.6461, 0.3076, 0.8663], ["Mg", 0.4868, 0.2365, 0.4738], ["O", 0.8777, 0.8005, 0.6139], ["Mg", 0.0529, 0.5215, 0.7941], ["O", 0.9449, 0.4747, 0.4676], ["O", 0.0407, 0.6323, 0.8371], ["O", 0.1822, 0.2595, 0.6959], ["O", 0.6025, 0.9357, 0.5832], ["O", 0.9678, 0.9308, 0.5401], ["Mg", 0.2268, 0.6984, 0.9488], ["O", 0.345, 0.6753, 0.8663], ["O", 0.6942, 0.8103, 0.8279], ["O", 0.3963, 0.3905, 0.9847], ["O", 0.1341, 0.5904, 0.4508], ["O", 0.1866, 0.4587, 0.7712], ["Mg", 0.4922, 0.4043, 0.7005], ["O", 0.4784, 0.9553, 0.4796], ["O", 0.7671, 0.6851, 0.7648], ["O", 0.6529, 0.7508, 0.6566], ["O", 0.835, 0.0663, 0.5989], ["O", 0.7902, 0.7381, 0.4842], ["O", 0.2229, 0.7383, 0.7969], ["O", 0.9161, 0.3632, 0.8704], ["Mg", 0.4914, 0.2276, 0.5751], ["O", 0.4701, 0.9123, 0.7979], ["O", 0.0753, 0.4031, 0.5416], ["Mg", 0.2214, 0.6214, 0.7536], ["Mg", 0.6594, 0.3368, 0.6424], ["O", 0.7293, 0.9706, 0.9499], ["O", 0.9649, 0.5463, 0.6163], ["O", 0.769, 0.551, 0.8542], ["O", 0.8426, 0.1809, 0.8193], ["O", 0.2982, 0.29, 0.9172], ["O", 0.5596, 0.5096, 0.533], ["Mg", 0.2302, 0.4095, 0.5685], ["O", 0.7233, 0.4504, 0.9396], ["Mg", 0.85, 0.8383, 0.8414], ["O", 0.0351, 0.16, 0.7752], ["Mg", 0.7093, 0.8093, 0.6005], ["O", 0.2305, 0.565, 0.6995], ["Mg", 0.882, 0.5793, 0.7461], ["O", 0.8194, 0.2728, 0.7399], ["Mg", 0.3127, 0.5246, 0.6502], ["Mg", 0.3042, 0.91, 0.9001], ["Mg", 0.0616, 0.6117, 0.6922], ["O", 0.7403, 0.3114, 0.4749], ["O", 0.1728, 0.7578, 0.5837], ["Mg", 0.3038, 0.1606, 0.5285], ["O", 0.4533, 0.8746, 0.8795], ["O", 0.969, 0.3695, 0.963], ["Mg", 0.8937, 0.1929, 0.6282], ["O", 0.0994, 0.749, 0.6625], ["O", 0.6295, 0.6683, 0.984], ["Mg", 0.0271, 0.7065, 0.6118], ["O", 0.0885, 0.9832, 0.6263], ["O", 0.3799, 0.6507, 0.6207], ["Mg", 0.5597, 0.6322, 0.6259], ["O", 0.3591, 0.307, 0.5547], ["O", 0.2044, 0.4278, 0.623], ["O", 0.6042, 0.1359, 0.4452], ["Mg", 0.5627, 0.8811, 0.6778], ["Mg", 0.7166, 0.799, 0.9564], ["O", 0.8928, 0.8813, 0.703]]}, "definitions": "The barrier for holes is the channel's valence edge less the insulator's, and that for electrons is the insulator's conduction edge less the channel's. By our own rule, the glass's valence edge passes over one filled level for every 20 anions, which in oxides usually puts it 0.2 to 0.7 eV under the highest, and with nitrogen can put it further. Its conduction edge passes over up to as many empty levels that are spread over fewer than ten atoms.", "run_times": ["r²SCAN and HSE06 on the channel's crystal in our DFT code (8 atoms): 322 s on 16 vCPUs (Intel Xeon).", "melt, quench and vibrations of the glass with PET-MAD, 6 runs (132 atoms): 2,167 to 2,276 s each on 4 vCPUs (AMD EPYC).", "r²SCAN relaxation of the glass in our DFT code, 6 runs (132 atoms): 111 to 925 s each on 16 vCPUs (AMD EPYC, Intel Xeon).", "levels of the glass in our DFT code, once with HSE06 and twice with dielectric-dependent PBE0, 6 runs (132 atoms): 323 to 548 s each on 16 vCPUs (AMD EPYC).", "melt and quench of the insulator on the channel with PET-MAD, 10 runs (282 atoms): 915 to 1,533 s each on 16 vCPUs (AMD EPYC, Intel Xeon).", "r²SCAN relaxation of the stack in our DFT code, 10 runs (282 atoms): 214 to 809 s each on 16 vCPUs (AMD EPYC, Intel Xeon)."]}